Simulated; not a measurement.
{"formula": "Fe6Rh3N", "space_group": "R-3m", "property": "Bader charges", "method": {"name": "r²SCAN, with Bader's analysis of the density", "program": "our DFT code", "known_error": "In our tests on over 100 crystals, our DFT code's and VASP's mean charges of an element differed by 0.01 e in the median, and by about 0.3 e at most, in perchlorates, where our DFT code's match a calculation with all the electrons."}, "notes": ["Sites are numbered by element in the order of the structure's list, and are given only where an element's atoms differ by 0.05 e or more.", "A Bader charge is not an oxidation state: in a salt it's usually smaller, and in an alloy it also counts how the atoms share the space.", "Our own script averages the atoms' charges, and gives any maximum of the density on a bond between two like atoms of a non-metal or metalloid to those atoms.", "Electrons between the atoms, as in an electride, count as an atom's unless the density has a maximum there.", "The remaining notes are on the crystal's structure and ground state.", "r²SCAN can give a metal moments that are too large, or that the real one lacks, and can choose the wrong order."], "caution": "The crystal's structure or ground state is in some doubt; see the notes after the results.", "structure": {"cell": {"a": 8.019, "c": 13.16}, "sites": [["Fe", "18h", 0.1136, 0.8864, 0.0901], ["Fe", "18h", 0.1125, 0.8875, 0.4134], ["Rh", "18h", 0.1126, 0.8874, 0.7466], ["N", "3a", 0, 0, 0], ["N", "3b", 0, 0, 0.5]], "relaxed_in": "r²SCAN", "starting_structure": "a calculated one from the Alexandria database"}, "values": {"mean_charges_e": {"Fe": 0.56, "Rh": -0.63, "N": -1.47}, "charges_of_unlike_sites_e": {"Fe1": 0.61, "Fe2": 0.51}, "mean_basin_volumes_Å3": {"Fe": 10.7, "Rh": 16.4, "N": 8.8}}, "ground_state": {"method": "r²SCAN", "program": "our DFT code", "energy_above_hull_meV_per_atom": 182, "magnetic_order": "ferromagnetic"}, "notes_on_the_results": {"notes": ["The remaining notes are on the crystal's structure and ground state.", "The ground state leaves out spin–orbit coupling, which is strong on Rh, and can change or remove the moments, and with them the order and any gap."]}, "run_times": {"this_property": ["Our DFT code, r²SCAN single point with Bader charges (20 atoms, 400 k-points, spin-polarised): 70 s on 16 vCPUs (Intel Xeon)."]}}